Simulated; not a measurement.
{"formula": "Zr3Ti13", "space_group": "Amm2", "property": "magnetic ground state among collinear orders", "method": {"name": "r²SCAN", "program": "dft", "known_error": "On metals with no moment on V to Ni or in an f shell in our tests, it told rightly whether a magnet has a net moment or is an antiferromagnet in 4 of 7, gave moments to 7 of 18 that have no magnetic order, and made weak magnets' moments several times too large. Its competing phases and elements may have used any of our builds. Put on one zero, their energies agreed within 0.13 meV per atom in nine of ten, but about one magnetic run in fifty ended in another state."}, "structure": {"cell": {"a": 6.003, "b": 9.493, "c": 10.371}, "sites": [["Zr", "2a", 0, 0, 0], ["Zr", "4c", 0.2545, 0, 0.2614], ["Ti", "2a", 0, 0, 0.51], ["Ti", "2b", 0.5, 0, 0.0016], ["Ti", "2b", 0.5, 0, 0.5096], ["Ti", "4c", 0.2511, 0, 0.7488], ["Ti", "4d", 0, 0.2449, 0.8346], ["Ti", "4e", 0.5, 0.2398, 0.8419], ["Ti", "8f", 0.2554, 0.2445, 0.5866]], "relaxed_in": "r²SCAN", "starting_structure": "a calculated one from the Alexandria database"}, "values": {"magnetic_order": "none", "kind_of_order_is_decided_in_this_method": true, "net_moment_μB_per_formula_unit": 0.0}, "ground_state": {"method": "r²SCAN", "program": "dft", "energy_above_hull_meV_per_atom": 56}, "notes_on_the_results": {"notes": ["No lower state came from starting with parallel or opposed spins."]}}